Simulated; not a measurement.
{"formula": "AgScV2O7", "space_group": "C2", "property": "Seebeck coefficient against doping and temperature", "of": {"carriers": "holes"}, "method": {"name": "Boltzmann equation at a constant relaxation time, on r²SCAN's bands with spin–orbit coupling", "program": "The DFT code and BoltzTraP2 26.3.1", "known_error": "In our only tests with gaps over 1 eV in r²SCAN, on three oxides and TiCoSb, whose gaps reach 2.2 eV, it fell short of all 14 measured coefficients, typically by a third."}, "notes": ["BoltzTraP2 interpolated the bands from 206 k-points that symmetry leaves distinct, and misses further points near the edges by about 1 meV.", "Each mass is that of one parabolic band with as many holes and the same conductivity or Seebeck coefficient.", "The values without an axis are for grains of all orientations side by side. In so low a symmetry the axes are the conductivity's principal ones, which are found anew at each doping and temperature.", "While one sign of carrier conducts, the coefficient depends on how the relaxation time changes with energy, and not on its length. The second set of values has scattering in proportion to the density of states, which in doped crystals missed measurements by more, nearly always falling short, and sometimes had the wrong sign.", "The highest power factor is sought among the dopings of 10¹⁷ to 10²¹ per cm³ that give the coefficient the carriers' own sign, and leave the Fermi level within 0.5 eV of the gap.", "Doping only moves the Fermi level in the static crystal's bands, which is crude at 10²¹ per cm³. Phonon drag and polarons are left out, and whether the crystal can be so doped or so heated isn't calculated.", "The remaining notes are on the crystal's structure and ground state.", "r²SCAN puts Cu's and Ag's filled d levels too high, so such a compound's gap is typically 0.8 to 1.5 eV too narrow, and can close."], "structure": {"cell": {"a": 7.296, "b": 8.554, "c": 4.951, "beta": 103.48}, "sites": [["Ag", "2a", 0, 0, 0], ["Sc", "2a", 0, 0.6077, 0], ["V", "4c", 0.2082, 0.2661, 0.4141], ["O", "2b", 0, 0.1931, 0.5], ["O", "4c", 0.1252, 0.7846, 0.2859], ["O", "4c", 0.1613, 0.4393, 0.2528], ["O", "4c", 0.2239, 0.635, 0.8028]], "relaxed_in": "r²SCAN", "starting_structure": "a calculated one from the Open Quantum Materials Database"}, "values": {"net_doping_per_cm3": [1e+18, 1e+19, 1e+20, 1e+21], "seebeck_coefficient_microvolt_per_K": {"300 K": [636, 438, 246, 91], "600 K": [729, 531, 334, 144], "900 K": [766, 567, 369, 170]}, "seebeck_coefficient_with_scattering_by_density_of_states_microvolt_per_K": {"300 K": [569, 372, 181, 17], "600 K": [665, 467, 269, 79], "900 K": [715, 516, 318, 120]}, "seebeck_coefficient_by_axis_microvolt_per_K": {"best conducting": {"300 K": [639, 442, 250, 95], "600 K": [733, 534, 337, 148], "900 K": [768, 570, 372, 173]}, "second": {"300 K": [634, 436, 245, 93], "600 K": [730, 532, 335, 146], "900 K": [767, 568, 370, 172]}, "third": {"300 K": [628, 430, 237, 74], "600 K": [715, 517, 320, 129], "900 K": [754, 556, 358, 159]}}, "conductivity_over_relaxation_time_1e18_per_ohm_m_s": {"300 K": [0.0086, 0.085, 0.82, 6.0], "600 K": [0.0047, 0.047, 0.46, 3.6], "900 K": [0.0028, 0.028, 0.28, 2.3]}, "conductivity_over_relaxation_time_by_axis_1e18_per_ohm_m_s": {"best conducting": {"300 K": [0.014, 0.14, 1.4, 10], "600 K": [0.008, 0.08, 0.78, 6.3], "900 K": [0.0049, 0.049, 0.48, 4.1]}, "second": {"300 K": [0.0065, 0.065, 0.63, 4.5], "600 K": [0.0036, 0.036, 0.35, 2.8], "900 K": [0.0022, 0.022, 0.21, 1.8]}, "third": {"300 K": [0.0049, 0.049, 0.47, 3.1], "600 K": [0.0025, 0.024, 0.24, 1.8], "900 K": [0.0014, 0.014, 0.14, 1.1]}}, "fermi_level_below_the_valence_band_top_eV": {"300 K": [-0.13, -0.07, 0.0, 0.09], "600 K": [-0.33, -0.21, -0.09, 0.04], "900 K": [-0.56, -0.39, -0.21, -0.02]}, "conductivity_mass_in_electron_masses": {"300 K": [3.3, 3.3, 3.4, 4.7], "600 K": [6.0, 6.0, 6.2, 7.8], "900 K": [10, 10, 10, 12]}, "seebeck_mass_in_electron_masses": {"300 K": [3.0, 3.0, 3.0, 3.2], "600 K": [3.1, 3.1, 3.1, 2.9], "900 K": [2.7, 2.7, 2.7, 2.5]}, "highest_power_factor_over_relaxation_time_1e10_W_per_m_K2_s": {"300 K": 6.1, "600 K": 8.2, "900 K": 7.0}, "doping_at_that_power_factor_per_cm3": {"300 K": 3e+20, "600 K": 6e+20, "900 K": 7e+20}, "seebeck_coefficient_at_that_power_factor_microvolt_per_K": {"300 K": 155, "600 K": 190, "900 K": 200}, "gap_of_these_bands_eV": 2.07}, "ground_state": {"method": "r²SCAN", "program": "dft", "energy_above_hull_meV_per_atom": 0, "magnetic_order": "none"}, "notes_on_the_results": {"notes": ["The bands have a gap of 2.07 eV, against a gap of 2.11 eV without spin–orbit coupling.", "Within 0.3 eV of their top, the valence bands have maxima at the zone-boundary point k = (0, 0, 0.5) (one valley) and at the zone-boundary point k = (0, 1, 0) (one valley, in one spin–orbit branch, 0.15 eV lower). Here k is in the reciprocal axes of the conventional cell. Valleys with a barrier of under 15 meV between them count as one. Where the coupling parts the spins, a valley that is named for a point may lie beside it."]}, "run_times": {"this_property": ["r²SCAN+SOC single point with band energies, 2 runs (11 atoms, 60 k-points): 31 s (bands at 89 k-points) and 92 s (bands at 157 k-points) on 16 vCPUs (Intel Xeon).", "BoltzTraP2, band interpolation and Boltzmann transport (11 atoms, 18 bands, 206 irreducible k-points): 8 s on 4 vCPUs (AMD EPYC).", "BoltzTraP2, band interpolation and search for valleys (11 atoms, 18 bands, 206 irreducible k-points): 3 s on 4 vCPUs (AMD EPYC).", "Together these used 34 vCPU-minutes."]}}